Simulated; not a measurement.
{"formula": "Cs2VOF4·H2O", "space_group": "C2/c", "property": "band gap", "method": {"name": "HSE06, without phonons or spin–orbit coupling", "program": "dft", "known_error": "In our tests on seven magnetic oxides of Ti or V, HSE06's gap was 0.9 to 2.2 eV wider than the measured one."}, "notes": ["Excitations within a partly filled d shell can absorb light far below this gap.", "Coordinates of k are in the reciprocal axes of the conventional cell.", "The remaining notes are on the crystal's structure and ground state.", "r²SCAN+U can choose the wrong magnetic order, or give one to a crystal that really has none.", "A U can give moments to a compound with one d electron that really has none, as it does the metal SrVO₃, and VO₂, whose ions really pair."], "caution": "The crystal's structure or ground state is in some doubt; see the notes after the results.", "values": {"band_gap_eV": 4.18, "gap_type": "direct", "valence_top_at": "zone-boundary point k = (0.5, 0.5, −0.5)", "conduction_bottom_at": "zone-boundary point k = (0.5, 0.5, −0.5)", "least_direct_gap_eV": 4.18, "sizes_of_the_largest_moments_within_atomic_spheres_μB": {"V": 0.73}}, "structure": {"cell": {"a": 6.448, "b": 15.465, "c": 6.972, "beta": 92.77}, "sites": [["Cs", "4e", 0, 0.0499, 0.25], ["Cs", "4e", 0, 0.7527, 0.25], ["V", "4e", 0, 0.3695, 0.25], ["O", "4e", 0, 0.2646, 0.25], ["O", "4e", 0, 0.5157, 0.25], ["H", "8f", 0.0448, 0.4483, 0.8595], ["F", "8f", 0.1733, 0.3881, 0.0325], ["F", "8f", 0.2621, 0.1087, 0.5817]], "relaxed_in": "r²SCAN+U (U = 1 eV on V)", "starting_structure": "a calculated one from the Materials Project"}, "ground_state": {"method": "r²SCAN+U", "program": "dft", "energy_above_hull_meV_per_atom": 1, "band_gap_eV": 2.36, "magnetic_order": "ferromagnetic", "kind_of_order_is_decided_in_this_method": false}, "notes_on_the_results": {"notes": ["Both edges belong to the majority spin.", "The remaining notes are on the crystal's structure and ground state.", "The magnetic order is undecided, since the lowest states are too close to rank with confidence.", "The gap depends on the order: in r²SCAN+U and on the same k-points, another state, with opposed spins and no net moment, has a gap that is 0.07 eV wider."]}, "run_times": {"this_property": ["HSE06 single point with band energies (22 atoms, 36 k-points, bands at 3 k-points, spin-polarised): 33 s on 16 vCPUs (AMD EPYC)."]}}